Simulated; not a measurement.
{"film": "Ru", "face": "Ru(0001)", "precursor": "RuCl4", "co_reactants": ["SiH4"], "about": "A calculated cycle of thermal atomic layer deposition (ALD), in growth on one face of the film itself, so it says nothing of nucleation on another material. Its values are calculated, and use a measurement only where they say so. The precursor and the process may never have been tried, and volatility wasn't calculated. * marks an adsorbed species, (g) a gas and (s) a solid. Formulas show which atoms are joined, and no multiple bonds.", "caveat": "In rev-vdW-DF2's tests of this slab with Cl, CO and an adatom, a finer k-mesh than the energies' moved an energy of adsorption by up to 0.01 eV (0.5%), a wider cell (where the site was the same) by 0.01 eV (0.6%), and more held layers by 0.07 eV (3.3%), where the percentages are of those energies' mean size.", "series": ["Thermal ALD on Ru(0001) with SiH4, in which the metal's precursor changes", "Thermal ALD on Ru(0001) from RuCl4, in which the co-reactant changes", "Thermal ALD from RuCl4 and SiH4, in which the film or its face changes"], "conditions": "RuCl4 at 10 Pa for 2 s, then SiH4 at 100 Pa for 10 s, each followed by 5 s in vacuum. Single RuCl4 units are in equilibrium with larger molecules, which are taken to land as such units with no barrier.", "method": {"slab": "The slab was cut from the crystal at rev-vdW-DF2's lattice (a = 2.711, c = 4.276 Å), and is 6.4 Å thick, with its lowest 50% of atoms held.", "dft": "Plane-wave PAW DFT in our DFT code. Each adsorbed fragment and each step was calculated alone on a slab about 11 to 14 Å wide. Learned potentials proposed poses and paths, and rev-vdW-DF2 gave the structures and the adsorbates' harmonic vibrations. r²SCAN+rVV10, optB88-vdW and RPBE are single points on those. optB88-vdW is close kin to rev-vdW-DF2, so their agreement shows little. RPBE has no dispersion, and can leave a molecule unbound on those structures, which acts as a false barrier to its landing, so its kinetics means little for bulky precursors.", "network": "The steps were listed by rule: the loss of each ligand, the scissions of small fragments, chosen transfers of H and of ligands, and the ways to volatile products. A step outside that list may be faster. A metal complex or silane that any of our cycles doses is taken only in the pose in which it lands, even where a step makes it on the face. Some have a form that is lower by 0.2 to about 2 eV, so such a step can be far too slow.", "rates": "Harmonic transition-state theory, on the adsorbates' own modes less a saddle's lowest, with those under 50 cm⁻¹ raised to that, and ideal gases with their full entropy. There's no tunnelling, and equivalent paths count once. Diffusion and a molecule's landing in its adsorbed state are assumed to have no barrier. An atom joins or leaves a solid, with no barrier, as a bare adatom. On a flat face a lone one usually lies well above the solid, so the last ligand may leave more easily at a real step or island. A metal atom can also do so with one of the face's O, as at a kink, and in a further run with one halogen. Either can give etching, which may or may not be real. Where DFT's layers of a compound film's own elements, or of Al or Zn, gather into islands, atoms also pass straight between those and the solids, which can speed etching as well as growth, though a step's values are a lone adatom's. Other atoms first have to leave theirs.", "simulation": "Our own mean-field rate equations, with 15 sites a nm² and nothing fitted to measurements, ran from the clean face for up to 100 cycles. Residues can go on building up for thousands, so even a growth that isn't marked as still changing may later fall, or stop. By-products never return, one with a metal, Si or B but no C or H leaves no faster than its vapour pressure in that functional allows (where it isn't also a reactant, and the calculated solids and 100 Pa of O2 can make it up; RPBE's is often many powers of ten above the others', and can give false etching), and the face keeps its structure. In a cycle, residues stay on top and block the face, and a solid that their chemical potentials favour is only noted. The precursor was also run by itself, on the steps that all its cycles on this face share, and once more with its metal's carbides, nitrides, oxides and phosphides free to grow and one atomic layer of the film within reach. Any carbon of its own can also become graphite, with no barrier, in a third such run, and in no other. In those three its own O, and its N except on a nitride, are crowded as its other fragments are. No other solid has a surface of its own, so the model can miss the growth of an oxide that ends a real window. The cycles ended sooner only where they repeated exactly, or were very slow to integrate. Any others are marked as still changing if their deposit varied by over 5% plus 0.005 atoms a nm² in the last 30, unless they swing. A swing's mean can depend on the time steps. Si or B that nothing takes up stays adsorbed, so its dose limits itself by assumption. Bare foreign adatoms that are under 1e-20 a site name no solid, unless the face also holds islands of them, or bare carbon chains. A gas whose solids weren't calculated is assumed to have another halide's vapour pressure: RuCl3 takes RuI3's. In rev-vdW-DF2 at 300 °C, 37 pairs of one metal's like chlorides, bromides and iodides, of which at least one was under 100 Pa, differed by a mean 0.8 powers of ten (6% of the free energy of vaporisation), and Mo's and Rh's fluorides by up to 4.", "crowding": "A fragment's binding weakens as in DFT's layers of it, or of one with the same two or more atoms other than H, and steeply beyond the densest, which a small cell can make too sharp for a large ligand. Any other, and NH3, is raised by the layer's spreading pressure times its van der Waals footprint, and if it's volatile by at most its binding. Any attraction in DFT's layers is left out, unless single atoms gather into islands. A gas with a calculated vapour pressure counts as volatile above 1e-4 Pa, a sharp switch that can itself start or stop the growth. Only this cycle's own layers lend their curves, so another cycle on this face may crowd the same fragment differently. A molecule that may lie on top of the layer takes almost no room, so one that evaporates slowly can pile up past a layer. A metal complex's saddle is raised as its reactants are, and any other by the mean of its two sides. There are no hydrogen bonds between unlike species, so NH3 and H2O are hindered too much. In 5678 of our rev-vdW-DF2 calculations of a fragment or a saddle in a layer of another, made after this rule was chosen, the mean rise was 0.52 eV, and 0.80 eV by this rule, whose mean error was 0.50 eV (77% of the rises' mean size). 40% of those layers were of O, CO, Cl or F, and 75% on pure metals. A full layer can jam, since a step's products need their whole size in it, which can give a false lack of growth. Growth can be very sensitive to those sizes: making one residue 7% smaller cut one cycle's a hundredfold, and giving fragments that differ only in H their own sizes, in place of one, moved some onsets by over 200 K, in several functionals alike. The model also assumes that H crowds only H, that bare metal atoms crowd only each other, that a co-reactant's own O, N, halogen, Si, B, Al or Zn species crowd only each other (but for O beside a halide or oxide precursor), and that all the rest crowd each other. In DFT's layers those groups do crowd each other. The assumption stands in for a real layer's defects and for reactions on top of it, so the groups' amounts can add up to more than a real face holds. One further run has a single group."}, "checks_against_measurements": ["This model missed our pass mark against published processes (70% of each outcome right, and temperatures within 50 K, better than guessing their median and 75% in order). So did an earlier version, whose cases guided its changes. It ran at its own doses, on flat faces, and is fitted to no case, but wasn't built blind to any. Growth counted, self-limited or not, at any temperature that the paper tried, unless one foreign solid stayed favoured. The figures are rev-vdW-DF2's. Its new cases are too few for a pass. Of 6 processes that grew the metal, it grew it in 3, but all of those are just old cases with one more dose. In 6 that grew an oxide or a nitride, it grew no metal, but nothing else either. For 7 precursors, its temperatures of decomposition were a mean 219 K from the published ones (42% of the absolute temperature; +162 K with its sign), or 120 K (23%; +40 K) if their carbon can become graphite, against 85 K for guessing their median. Many of the published ones are only upper bounds, and one is disputed. On the old cases, which are no test of the changes, it grew the metal in 19 of the 24 that did (RPBE in 4, and rev-vdW-DF2 in 2 if every adsorbate crowds every other), and wrongly in 3 of the 11 that didn't. It was off by 78 K (16%; +58 K) in 18 lowest reported temperatures of growth, against 47 K for guessing, and by 267 K (50%; +255 K) in 8 of decomposition, or 126 K (24%; +37 K) with graphite, against 86 K. Temperatures outside 50 to 650 °C count as those ends, and without graphite 9 of the 15 precursors didn't decompose below 650 °C. Most of the processes that grew the metal burn the ligands of Ru, Rh or Ir, and none confirms the model's growth from a chloride, or of a silicide or an aluminide.", "Against the tabulated enthalpies of 26 whole reactions of 12 precursors (halides, carbonyls and RuO₄), for each molecule of precursor, the mean absolute error was 1.57 eV (47% of the mean size) in rev-vdW-DF2, 1.59 (47%) in r²SCAN+rVV10, 1.94 (57%) in optB88-vdW and 1.76 (52%) in RPBE. Every one was too far uphill in every method, so the methods' spread doesn't show this error. VASP repeated three of them in all but RPBE, and was a further 0.05 to 0.36 eV uphill (2% to 13% of the error). In rev-vdW-DF2, 93 differences between them of over 0.3 eV (5.1 on average) were 15% off, and 95% had the right sign. So rev-vdW-DF2 missed our pass mark (0.5 eV and 15%). For 3 that burn two precursors' ligands, the mean absolute error was 5.53 eV (8.9% of the mean size) in rev-vdW-DF2, 4.46 (7.1%) in r²SCAN+rVV10, 5.67 (9.1%) in optB88-vdW and 4.88 (7.8%) in RPBE. So rev-vdW-DF2 missed our pass mark (the same).", "Against 15 barriers of small molecules on Ru, Rh, Ir and NiAl, derived from measurements (three are those of functionals that match molecular beams, one of them RPBE), the mean absolute error was 0.41 eV (46% of the mean size) in rev-vdW-DF2, 0.50 (55%) in r²SCAN+rVV10, 0.35 (39%) in optB88-vdW and 0.16 (18%) in RPBE. On average rev-vdW-DF2 put the 7 from the gas 0.56 eV (77%) too low, the 5 splittings on the surface 0.29 eV (31%) too low and the 3 recombinations 0.28 eV (22%) too high. In rev-vdW-DF2, 29 differences between them of over 0.2 eV (0.87 on average) were 58% off, and 86% had the right sign. So rev-vdW-DF2 missed our pass mark (0.2 eV and 25%, with differences under 50% off and 85% right in sign). RPBE met it. Trends between faces are barely tested. No measured case had a halogen, a precursor or a large ligand, or was on Mo or a silicide.", "Against 9 binding energies of H, O and small molecules on Ru, Rh and Ir, derived from measurements, the mean absolute error was 0.33 eV (29% of the mean size) in rev-vdW-DF2, 0.49 (43%) in r²SCAN+rVV10, 0.33 (29%) in optB88-vdW and 0.29 (25%) in RPBE. In rev-vdW-DF2, all of them were too strong. RPBE's error is mostly that of NH₃ and two alkanes, which it binds too weakly or not at all. In rev-vdW-DF2, 7 differences between them of over 0.2 eV (0.61 on average) were 25% off, and 100% had the right sign. So rev-vdW-DF2 missed our pass mark (0.2 eV and 25%, with differences under 50% off and 85% right in sign). Trends between faces are barely tested. No measured case had a halogen, a precursor or a large ligand, or was on Mo or a compound."], "this_network": {"fragments": 25, "steps": {"with a saddle": 20, "with no saddle on their lowest proposed path": 4, "with an estimated top": 5, "dropped, since a fragment of theirs falls apart by itself": 5}, "layers": 6}, "how_steps_are_given": "Each functional's list is the reaction energy and the barrier (electronic, in eV), and log10 of the rate constant per second at 200, 300 and 400 °C. All are for the bare face, and count from reactants that lie apart, so crowding changes them. A rate is the constant times each reactant's coverage, and a landing's is for one site at its dose's pressure. The bonds and the prefactor are rev-vdW-DF2's, and the prefactor goes with the electronic barrier at 300 °C. The lists of fastest steps rank only scissions, chosen transfers and desorption, and not additions or most other reverse steps, which may be faster.", "cycle": {"simulation": "rev-vdW-DF2's at 275 °C", "outcome": "self-limited growth", "its last cycle's balance for each Ru atom, to two figures, without traces but with side reactions, which an endless supply of gas can make huge": "RuCl4(g) + 1.8 SiH4(g) → Ru(s) + 0.17 SiCl4(g) + 0.099 SiHCl3(g) + 0.057 SiH2Cl2(g) + 1.4 SiCl2(g) + 3.4 H2(g)", "doubt": "For its gases to leave at 275 °C, the model's crowding has to weaken their binding: SiCl2's by at least 1.3 eV. On a real face they may stay, or react in another way.", "route": "One closed route along that cycle's net flows, for one unit of Ru. Others run beside it, so its net reaction needn't be the balance.", "net": {"reaction": "RuCl4(g) + 2 SiH4(g) → Ru(s) + 2 SiCl2(g) + 4 H2(g)", "electronic energy, and free energy at 200, 300 and 400 °C with each gas at 1 bar, in eV": {"rev-vdW-DF2": [-2.32, -4.28, -4.65, -5.03], "r²SCAN+rVV10": [-1.69, -3.65, -4.02, -4.4], "optB88-vdW": [-2.14, -4.1, -4.47, -4.85], "RPBE": [-1.89, -3.86, -4.23, -4.6]}, "agreement": "The functionals agree on the sign at 300 °C, where they differ by up to 0.63 eV, or 15% of its mean size.", "by_other_methods": {"about": "Enthalpy at 298 K, partly from measurement. The gases and the solid's free atoms are in each method, in Gaussians, with rev-vdW-DF2's vibrations. The atoms condense by their elements' measured enthalpies of sublimation (CRC Handbook, 2000), and a compound forms from its elements in rev-vdW-DF2. It has no spin–orbit coupling, whose lowering of a heavy atom would put deposition further downhill. No rate or simulation uses it. Against the tabulated enthalpies of 12 reductions of gaseous halides and oxides by H₂, the mean absolute error was 0.46 eV (20% of the mean size) in ωB97M-V, 0.55 (23%) in ωB97M(2) and 0.35 (15%) in CCSD(T). So ωB97M-V missed our pass mark (0.5 eV and 15%). On the 26 reactions by which the slabs' methods were checked, the mean absolute error was 0.72 eV (21% of the mean size) in ωB97M-V, 0.85 (25%) in ωB97M(2) and 0.32 (9.4%) in CCSD(T). On the 3 that burn ligands, the mean absolute error was 1.68 eV (2.7% of the mean size) in ωB97M-V, 1.68 (2.7%) in ωB97M(2) and 0.32 (2.1%) in CCSD(T) (on the 1 that gave a value). No scored case had Rh or Ir.", "enthalpy_at_25_°C_eV": {"CCSD(T)": -2.99, "ωB97M-V": -3.3, "ωB97M(2)": -2.68}}}, "doses": [{"dose": "RuCl4", "sum": "RuCl4(g) + 2 Si* → Ru(s) + 2 SiCl2(g)", "steps": [{"step": "RuCl4(g) → RuCl4*", "rev-vdW-DF2": [-6.16, 0.0, 3.7, 3.7, 3.6], "r²SCAN+rVV10": [-6.74, 0.0, 3.3, 3.7, 3.6], "optB88-vdW": [-6.04, 0.0, 3.7, 3.7, 3.6], "RPBE": [-3.91, 0.0, 3.7, 3.7, 3.6]}, {"step": "RuCl4* → RuCl3* + Cl*, with no saddle by assumption", "note": "Many starts of RuCl4* fell apart as they relaxed on the learned potential PET-MAD, so the simulation lets it split and rejoin with no saddle, beside any path that has one. DFT didn't test that.", "reaction_energy_eV": {"rev-vdW-DF2": -0.07, "r²SCAN+rVV10": 0.03, "optB88-vdW": -0.04, "RPBE": -0.12}}, {"step": "RuCl3* → RuCl2* + Cl*", "note": "Its lowest proposed path had no saddle. Any further barrier is the height of a pose on that path over the lowest one.", "rev-vdW-DF2": [-0.9, 0.0, 13.0, 13.0, 12.9], "r²SCAN+rVV10": [-1.03, 0.0, 13.0, 13.1, 13.1], "optB88-vdW": [-0.86, 0.0, 13.0, 12.9, 12.8], "RPBE": [-0.96, 0.0, 12.9, 12.8, 12.7], "log10_prefactor": 13.0}, {"step": "RuCl2* → RuCl* + Cl*", "rev-vdW-DF2": [-0.32, 0.3, 9.5, 10.0, 10.4], "r²SCAN+rVV10": [-0.29, 0.32, 9.3, 9.9, 10.3], "optB88-vdW": [-0.29, 0.33, 9.2, 9.8, 10.2], "RPBE": [-0.48, 0.38, 8.6, 9.3, 9.8], "bonds_at_the_saddle": "Ru–Cl 3.02 Å", "log10_prefactor": 12.7}, {"step": "RuCl* → Ru* + Cl*", "rev-vdW-DF2": [-0.14, 0.43, 7.8, 8.6, 9.1], "r²SCAN+rVV10": [-0.18, 0.39, 8.2, 8.9, 9.4], "optB88-vdW": [-0.07, 0.47, 7.3, 8.2, 8.8], "RPBE": [0.21, 0.77, 4.1, 5.5, 6.5], "bonds_at_the_saddle": "Ru–Cl 2.69 Å", "log10_prefactor": 12.3}, {"step": "Cl* + Si* → SiCl*", "times": "2", "rev-vdW-DF2": [0.36, 0.82, 4.5, 6.0, 7.1], "r²SCAN+rVV10": [0.42, 3.4, 5.1, 6.3], "optB88-vdW": [0.31, 0.78, 4.9, 6.3, 7.3], "RPBE": [-0.06, 0.7, 5.8, 7.0, 8.0], "bonds_at_the_saddle": "Si–Cl 2.53 Å", "log10_prefactor": 13.2}, {"step": "SiCl* + Cl* → SiCl2*", "times": "2", "rev-vdW-DF2": [0.84, 3.1, 4.8, 6.1], "r²SCAN+rVV10": [1.0, 2.3, 4.2, 5.5], "optB88-vdW": [0.77, 0.87, 3.7, 5.3, 6.4], "RPBE": [0.71, 0.83, 4.1, 5.6, 6.7], "bonds_at_the_saddle": "Cl–Si 2.55 Å", "log10_prefactor": 13.0}, {"step": "SiCl2* → SiCl2(g)", "times": "2", "rev-vdW-DF2": [3.36, 3.36, -17.9, -11.9, -7.7], "r²SCAN+rVV10": [3.9, 3.9, -23.8, -16.7, -11.8], "optB88-vdW": [3.27, 3.27, -17.0, -11.1, -7.0], "RPBE": [2.49, 2.49, -8.7, -4.3, -1.3], "log10_prefactor": 17.6}, {"step": "Ru* → Ru(s)", "reaction_energy_eV": {"rev-vdW-DF2": -1.34, "r²SCAN+rVV10": -1.37, "optB88-vdW": -1.26, "RPBE": -1.24}}]}, {"dose": "SiH4", "sum": "2 SiH4(g) → 4 H2(g) + 2 Si*", "steps": [{"step": "SiH4(g) → SiH2* + 2 H*", "times": "2", "note": "No minimum was found for SiH4*, whose pieces stand for it.", "rev-vdW-DF2": [-3.37, 0.0, 5.2, 5.1, 5.1], "r²SCAN+rVV10": [-3.84, 0.0, 5.2, 5.1, 5.1], "optB88-vdW": [-3.06, 0.0, 5.2, 5.1, 5.1], "RPBE": [-2.54, 0.0, 5.2, 5.1, 5.1]}, {"step": "SiH2* → SiH* + H*", "times": "2", "rev-vdW-DF2": [-0.13, 0.01, 13.0, 13.1, 13.1], "r²SCAN+rVV10": [-0.11, 0.02, 13.0, 13.1, 13.1], "optB88-vdW": [-0.11, 0.02, 13.0, 13.1, 13.1], "RPBE": [-0.09, 0.03, 13.0, 13.1, 13.1], "bonds_at_the_saddle": "Si–H 2.31 Å", "log10_prefactor": 13.2}, {"step": "SiH* → Si* + H*", "times": "2", "rev-vdW-DF2": [-0.24, 0.1, 12.5, 12.6, 12.7], "r²SCAN+rVV10": [-0.25, 0.11, 12.4, 12.5, 12.6], "optB88-vdW": [-0.18, 0.14, 12.0, 12.2, 12.4], "RPBE": [-0.11, 0.19, 11.5, 11.8, 12.0], "bonds_at_the_saddle": "Si–H 2.09 Å", "log10_prefactor": 13.5}, {"step": "2 H* → H2*, with no saddle by assumption", "times": "4", "note": "Many starts of H2* fell apart as they relaxed on the learned potential PET-MAD, so the simulation lets it split and rejoin with no saddle, beside any path that has one. DFT didn't test that.", "reaction_energy_eV": {"rev-vdW-DF2": 0.71, "r²SCAN+rVV10": 0.77, "optB88-vdW": 0.67, "RPBE": 0.66}}, {"step": "H2* → H2(g)", "times": "4", "rev-vdW-DF2": [0.52, 0.52, 9.1, 9.9, 10.5], "r²SCAN+rVV10": [0.69, 0.69, 7.3, 8.5, 9.3], "optB88-vdW": [0.44, 0.44, 9.9, 10.6, 11.1], "RPBE": [0.28, 0.28, 11.6, 12.0, 12.3], "log10_prefactor": 14.5}]}]}, "competing_reactions": {"fastest_steps_of_each_reactant_and_ligand": {"RuCl4*": [{"step": "RuCl4* → RuCl3* + Cl*, with no saddle by assumption", "values": "as above"}, {"step": "RuCl4* → RuCl3* + Cl*", "note": "In DFT further bonds parted beyond its top.", "rev-vdW-DF2": [-0.07, 0.25, 10.5, 11.0, 11.3], "r²SCAN+rVV10": [0.03, 0.3, 10.0, 10.5, 10.9], "optB88-vdW": [-0.04, 0.27, 10.3, 10.8, 11.1], "RPBE": [-0.12, 0.28, 10.2, 10.7, 11.1], "bonds_at_the_saddle": "Ru–Cl 3.30 Å", "log10_prefactor": 13.2}, {"step": "RuCl4* + Si* → RuCl3* + SiCl*", "rev-vdW-DF2": [0.29, 4.0, 5.7, 6.9], "r²SCAN+rVV10": [0.46, 1.11, 1.9, 4.0, 5.4], "optB88-vdW": [0.27, 3.9, 5.6, 6.8], "RPBE": [-0.18, 0.94, 3.7, 5.5, 6.7], "bonds_at_the_saddle": "Ru–Cl 3.01 Å, Cl–Si 2.56 Å", "log10_prefactor": 13.7}, {"step": "RuCl4* → RuCl4(g)", "rev-vdW-DF2": [6.16, 6.16, -46.6, -35.3, -27.4], "r²SCAN+rVV10": [6.74, 6.74, -52.7, -40.4, -31.8], "optB88-vdW": [6.04, 6.04, -45.3, -34.3, -26.5], "RPBE": [3.91, 3.91, -22.6, -15.5, -10.6], "log10_prefactor": 18.9}]}, "the_precursor_alone": {"about": "One dose and purge of the precursor on the clean face at 400 °C, in rev-vdW-DF2's simulation.", "gases_given_off_less_taken_up_per_nm2": {"Cl2(g)": 74, "RuCl4(g)": -39, "RuCl3(g)": 0.03, "Cl(g)": 0.0052}, "left_on_each_nm2": {"Cl*": 7.8}, "doubt": "For its gases to leave at 400 °C, the model's crowding has to weaken their binding: Cl2's by at least 2.9 eV. On a real face they may stay, or react in another way.", "one_of_its_routes": "RuCl4(g) → Ru(s) + 2 Cl2(g)", "steps": [{"step": "RuCl4(g) → RuCl4*", "values": "as above"}, {"step": "RuCl4* → RuCl3* + Cl*, with no saddle by assumption", "values": "as above"}, {"step": "RuCl3* → RuCl2* + Cl*", "values": "as above"}, {"step": "RuCl2* → RuCl* + Cl*", "values": "as above"}, {"step": "RuCl* → Ru* + Cl*", "values": "as above"}, {"step": "2 Cl* → Cl2(g)", "times": "2", "note": "No minimum was found for Cl2*, whose pieces stand for it.", "rev-vdW-DF2": [5.22, 5.22, -38.9, -29.4, -22.7], "r²SCAN+rVV10": [5.78, 5.78, -44.9, -34.3, -26.9], "optB88-vdW": [5.14, 5.14, -38.1, -28.7, -22.1], "RPBE": [4.19, 4.19, -28.0, -20.4, -15.0], "log10_prefactor": 16.5}, {"step": "Ru* → Ru(s)", "values": "as above"}]}, "by_thermodynamics": {"about": "Each reactant's most favourable overall reaction by itself or with the film, whatever its rate, among the calculated solids and this network's gases, by rev-vdW-DF2's free energy at 300 °C.", "RuCl4": {"reaction": "RuCl4(g) → 1/2 [RuCl4]2(g)", "electronic energy, and free energy at 200, 300 and 400 °C with each gas at 1 bar, in eV": {"rev-vdW-DF2": [-0.55, -0.12, -0.04, 0.04], "r²SCAN+rVV10": [-0.65, -0.22, -0.14, -0.06], "optB88-vdW": [-0.56, -0.13, -0.04, 0.04], "RPBE": [-0.13, 0.3, 0.38, 0.46]}, "agreement": "The functionals disagree on the sign at 300 °C, where they differ by up to 0.52 eV, or 347% of its mean size."}, "SiH4": {"reaction": "Ru(s) + SiH4(g) → RuSi(s) + 2 H2(g)", "electronic energy, and free energy at 200, 300 and 400 °C with each gas at 1 bar, in eV": {"rev-vdW-DF2": [-1.39, -1.91, -2.01, -2.11], "r²SCAN+rVV10": [-1.5, -2.02, -2.12, -2.22], "optB88-vdW": [-1.15, -1.67, -1.76, -1.87], "RPBE": [-1.21, -1.73, -1.83, -1.93]}, "agreement": "The functionals agree on the sign at 300 °C, where they differ by up to 0.36 eV, or 19% of its mean size."}}, "decomposition_in_the_gas": {"method": "Single points in Gaussian bases in our DFT code, on PBE0-D3(BJ) structures, for the single steps that a search with the learned potential OrbMol-v2 found likeliest. Saddles have transition-state theory's rates, and bonds that break without one a ceiling, from rejoining at every collision. The rates are for 10 Pa of the vapour in 100 Pa of N2, and are forward ones alone, so less is lost where the products rejoin. Surfaces, chains and routes of several steps aren't counted, and can be far faster. Against 5 measured rates of silanes' and aluminium alkyls' eliminations at high pressure, the rates were off by a mean factor of 18.1 in ωB97M-V, 19.8 in PBE0-D3(BJ) and 86.0 in r²SCAN-D4. As free-energy barriers, in ωB97M-V, 8 differences between them of over 0.2 eV (0.68 on average) were 29% off, and 100% had the right sign. So ωB97M-V missed our pass mark (tenfold, with differences under 50% off and 85% right in sign). No transition metal's rate was checked, nor the slowing at low pressure. These rates aren't in the simulation.", "RuCl4": {"fastest_at_400_°C": "RuCl4 → RuCl3 + Cl", "doubts": ["Some of these results are doubtful; see the notes after them."], "log10 of a ceiling on the calculated channels' forward rate per second at 200, 300 and 400 °C": {"ωB97M-V": [-10.2, -6.2, -3.5], "PBE0-D3(BJ)": [-10.6, -6.5, -3.8], "r²SCAN-D4": [-12.3, -7.9, -4.9], "ωB97M(2)": [-12.5, -8.1, -5.0], "CCSD(T)": [-9.8, -5.9, -3.2]}, "notes_on_the_results": {"doubts": ["The fastest channel, RuCl4 → RuCl3 + Cl, needs a change of spin, so its real rate may be lower by many powers of ten."]}}, "SiH4": {"fastest_at_400_°C": "SiH4 → SiH2 + H2", "doubts": ["This molecule is one of the check's. At 837 °C and high pressure, ωB97M-V's rate for single molecules is 7.4 times too slow."], "log10 of the calculated channels' forward rate per second at 200, 300 and 400 °C": {"ωB97M-V": [-13.9, -9.4, -6.3], "PBE0-D3(BJ)": [-14.8, -10.2, -6.9], "r²SCAN-D4": [-15.2, -10.5, -7.2], "ωB97M(2)": [-14.9, -10.2, -7.0], "CCSD(T)": [-14.4, -9.8, -6.7]}}}}, "simulated_growth": {"about": "Simulated every 25 °C. Growth is the metal's atoms a nm² in the last cycle, and counts from 0.15. It's unlimited, as in chemical vapour deposition, if it's over 30 or if a dose of the precursor by itself still deposits over a quarter as much after 200 to 1,900 s of it, on the shared steps, which lack any traps or routes that this cycle's add. That deposit may then still be changing, by tenfold or more. What one reactant deposits otherwise is named at about that share, and etching is a net loss of the metal. Such rates assume an endless supply of gas. Self-limited growth needn't be saturated, since the cycle may clear the residues that stop a reactant by itself. A window is where growth is self-limited, the metal's share of the deposit is within 9 at.% of the film's, the precursor doesn't go on depositing with its residues, and no foreign solid is named. One is named only if it's favoured at the end of every dose (in unlimited growth, of the precursor's), among the elements and the incomplete set of compounds, nearly all binary, that were calculated. The face also has to hold over one atom a nm² of each of its foreign elements, even if only in whole ligands, so a solid may be favoured within a window too. Of several, the one that gains most for each of its atoms is named, though another may be more stable. All four functionals put every checked deposition from a halide, a carbonyl or RuO4 too far uphill, by about half of its enthalpy's mean size, so a lack of growth, or etching, may be false even where they agree.", "doubt": "RuCl3 (which is assumed to be as volatile as RuI3) leaves as fast as its vapour pressure in the model allows at 400 to 575 °C in rev-vdW-DF2; 350 to 600 °C in r²SCAN+rVV10; 425 to 625 °C in optB88-vdW. That rate is an upper bound, and the pressure can be several powers of ten off, so any etching, onset or end of growth there is unsure. Each functional takes free RuCl4 at its own lowest spin, with 0 unpaired electrons in rev-vdW-DF2, but 4 in r²SCAN+rVV10. On the face they all began from rev-vdW-DF2's spin, so one that favours another may bind it too weakly, by up to several tenths of an eV. Whether rev-vdW-DF2 has a window rests on which adsorbates are assumed to crowd each other.", "rev-vdW-DF2": {"°C": [100, 150, 200, 250, 300, 350, 400], "Ru in a cycle": [4.5, 7.4, 7.7, 11, 11, 15, 46], "Ru from the precursor alone": [0, 0, 0.057, 0.77, 2.0, 5.7, 37]}, "r²SCAN+rVV10": {"outcomes": {"50 to 75 °C": "no growth of Ru, with solid Ru2Si3 favoured", "100 to 175 °C": "self-limited growth, with solid Ru2Si3 favoured", "200 to 275 °C": "self-limited growth, with solid RuSi favoured", "300 to 400 °C": "self-limited growth", "425 to 650 °C": "unlimited growth"}, "°C": [100, 150, 200, 250, 300, 350, 400], "Ru in a cycle": [0.19, 4.3, 7.8, 7.7, 9.1, 12, 12], "Ru from the precursor alone": [0, 0, 0, 0.027, 0.44, 1.6, 2.3], "at_75_°C_where_the_cycles_give_no_growth": {"left_on_each_nm2": {"SiCl*": 9.4, "H*": 8.6, "RuCl4*": 4.1, "Si*": 0.82}, "most_limiting_step": "SiH4(g) → SiH2* + 2 H*, in the dose and purge of SiH4. Its barrier on the bare face is 0.00 eV. Made ten times faster both ways, it raises the growth a few cycles later from 0.021 to 0.033, the most of 11 tried that pile up no residue. Over the last 20 of 200 more cycles the mean growth is 0.096 with that haste, and 0.051 without."}}, "optB88-vdW": {"outcomes": {"50 to 150 °C": "self-limited growth, with solid Ru2Si3 favoured", "175 °C": "self-limited growth, with solid RuSi favoured", "200 to 325 °C": "self-limited growth", "350 to 650 °C": "unlimited growth"}, "°C": [100, 150, 200, 250, 300, 350, 400], "Ru in a cycle": [7.0, 7.1, 8.2, 10, 10, 13, 32], "Ru from the precursor alone": [0, 0, 0.038, 0.6, 1.8, 3.7, 22]}, "RPBE": {"outcomes": {"50 to 450 °C": "self-limited growth", "475 to 650 °C": "unlimited growth"}, "°C": [100, 150, 200, 250, 300, 350, 400], "Ru in a cycle": [5.7, 6.5, 8.1, 8.8, 9.1, 9.7, 10], "Ru from the precursor alone": [0, 0, 0, 0, 0, 0, 0.062]}, "rev-vdW-DF2, if every adsorbate crowds every other": {"50 °C": "no growth of Ru", "75 to 125 °C": "no growth of Ru, with solid Ru2Si3 favoured", "150 to 175 °C": "no growth of Ru, with solid RuSi favoured", "200 to 225 °C": "no growth of Ru, with solid Ru2Si3 favoured", "250 to 400 °C": "unlimited growth, with solid Ru2Si3 favoured", "425 to 650 °C": "unlimited growth"}, "rev-vdW-DF2, if a metal atom can join or leave the film with one halogen, as at a kink": {"50 to 100 °C": "self-limited growth, with solid Ru2Si3 favoured", "125 to 150 °C": "self-limited growth, with solid RuSi favoured", "175 to 275 °C": "self-limited growth", "300 to 650 °C": "unlimited growth"}}, "one_simulated_cycle": {"about": "Cycle 3 of rev-vdW-DF2's simulation at 275 °C, on each nm². Only the largest amounts are given.", "doses": [{"dose": "RuCl4", "gases_given_off_less_taken_up": {"RuCl4(g)": -11, "SiCl2(g)": 10, "SiCl4(g)": 1.8, "Cl2(g)": 0.11, "[RuCl4]2(g)": -0.012}, "left_after_its_purge": {"Cl*": 6.3, "SiCl3*": 3.4, "RuCl4*": 0.79}}, {"dose": "SiH4", "gases_given_off_less_taken_up": {"H2(g)": 37, "SiH4(g)": -19, "SiCl2(g)": 4.9, "SiHCl3(g)": 1.1, "SiH2Cl2(g)": 0.61, "SiH3Cl(g)": 0.015}, "left_after_its_purge": {"Si*": 16, "Cl*": 5.6}}]}, "simulated_window_up_to_400_°C": {"rev-vdW-DF2": "225 to 325 °C", "r²SCAN+rVV10": "300 to 400 °C", "optB88-vdW": "200 to 325 °C", "RPBE": "50 to 400 °C", "agreement": "All have one, and share 300 to 325 °C.", "rev-vdW-DF2, if every adsorbate crowds every other": "none", "rev-vdW-DF2, if a metal atom can join or leave the film with one halogen, as at a kink": "175 to 275 °C", "solids_within_a_cycle": "At 275 °C rev-vdW-DF2 favours solid Ru2Si3 after SiH4, by 1.06 eV an atom. The model keeps such atoms on top, for another dose to remove, so a real film may be less pure, or that solid.", "self-limited growth, without the window's other conditions": {"rev-vdW-DF2": "50 to 325 °C", "r²SCAN+rVV10": "100 to 400 °C", "optB88-vdW": "50 to 325 °C", "RPBE": "50 to 400 °C"}}}